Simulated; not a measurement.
{"material": "amorphous SiO₂/largely crystalline HfO₂ with an oxide layer of 75% Ce and 25% Gd", "family": "dipole layers between amorphous silica and largely crystalline hafnia", "design": {"dopant": "Ce", "codopant": "Gd", "share": 25}, "added_cations_1e14_per_cm2": {"Ce": 5.44, "Gd": 1.81}, "method": "Learned potentials made this structure. NEP89 quenched the two films, and PET-MAD relaxed them, and then, with every mass set to 25 u, melted the middle of the stack at 5000 K, held it at 3200 K for 4.5 ps, cooled it to 1400 K in 9 ps and then to 100 K, and relaxed it. r²SCAN in VASP at 420 eV (PAW, Γ point, dipole correction) then relaxed it for up to 12 steps, towards 0.12 eV/Å. Atoms tagged 0 stayed where the potentials put them, and those tagged 2 moved as one body. A threshold shift is the vacuum step of a blank, which is the same stack with a layer of HfO₂, less this stack's. The learned potential is poor for open 4f shells, so it melted Y in place of Gd, and only the DFT relaxation tells the two apart. There Gd is trivalent, with its 4f electrons held in the core, so their levels are left out of the gap. Our DFT code has no PAW file of Eu, Gd or Yb with 4f in the core, so VASP calculated these cells. The undoped ones are our DFT code's.", "check_against_measurements": "This method missed its check: for six elements, differences between mean shifts were 0.32 V off, where 0.25 was allowed and predicting no change gives 0.44. That supports a large change's direction, and not its size. The other quantities are unchecked. No measured shift was compared for Ce. Measured with Gd alone, in other stacks: about −0.35 V from a cap of unknown dose, though +0.11 V without the gate's silicon overlayer (Caraveo-Frescas et al., Applied Physics Letters, 2012).", "limits": "There is no silicon channel, gate metal or fixed charge, and the layer was put at the interface by hand. The potentials have no explicit long-range electrostatics. PET-MAD's energies favour large dipoles more than r²SCAN's do, so it probably exaggerates differences between layers. The slab's free faces can set its gap. The melt's height is fixed by an assumed volume for each oxide, which the added thickness mostly repeats.", "note": "This is one small glass. Its step scatters from glass to glass by 0.6 to 1.2 V, depending on the layer, so only the mean of many is a prediction. A state's shares are of its weight inside VASP's PAW spheres, and another division would give other shares.", "zero_of_the_shifts": "The blank only adds HfO₂ to HfO₂, which should shift nothing, yet its vacuum step lies 0.26 ± 0.05 V from that of the stack with no layer, for an unknown cause. So the zero of these shifts is unsure by about that much, and those from the blank were mostly more negative than the measured ones.", "threshold_shift_of_all_cells_V": {"mean": -0.508, "standard_error": 0.065, "cells": 121, "mean_from_the_stack_with_no_layer": -0.233}, "r2SCAN": {"vacuum_step_hafnia_less_silica_eV": -0.921, "slab_gap_eV": 1.05, "highest_filled_state_shares": {"O": 0.95, "Si": 0.0, "Hf": 0.05, "Gd": 0.0, "Ce": 0.0}, "lowest_empty_state_shares": {"O": 0.02, "Si": 0.0, "Hf": 0.0, "Gd": 0.0, "Ce": 0.98}, "threshold_shift_V": -0.739, "largest_force_left_eV_per_angstrom": 0.206, "dopants": {"Ce": {"effective_coordination_number": 5.13, "oxygen_bond_angstrom": 2.227, "share_of_its_oxygens_on_Si": 0.39, "share_of_its_oxygens_on_Hf": 0.64}, "Gd": {"effective_coordination_number": 5.08, "oxygen_bond_angstrom": 2.327, "share_of_its_oxygens_on_Si": 0.2, "share_of_its_oxygens_on_Hf": 0.9}}, "Si_O_Si_bridges": 41, "oxygens_on_one_Si": 14, "O_O_bonds": 0}, "structure_from_the_learned_potentials": {"cell_angstrom": [10.5, 10.5, 29.0], "elements": "O O O O O O Si O O O O Si O Si O O O O O O Si Si O O O Si O O Si Si O O Si O O O Si Si O O O Si O Si O Si O O O O O Si Si Si O O Si Si O Si O Si O Si O O O Si O O O Si O Hf Hf O O Hf O Hf Hf O O Hf O O Hf O O O O O Hf Hf Hf O O O O O O Hf O Hf O O O Hf O Hf O Hf Hf Hf O O Hf O O O O O O Hf O O O O O O O O Hf O O O Hf Hf O O Hf Hf O O O Gd Ce Ce O Ce O O Gd O O Ce O O O Ce O O O O O Ce O", "tags": "01110010100100101010101110010100001011001011010001100111001001001101110112221122112222222111111122212222122211122111112121111222112112212122211111111111111111111111111", "positions_angstrom": [[5.513, 0.102, 5.379], [9.547, 0.822, 9.729], [3.27, 4.065, 17.217], [6.183, 6.918, 10.124], [1.048, 9.253, 6.143], [4.401, 6.578, 8.267], [4.347, 3.723, 9.543], [0.268, 1.223, 5.338], [6.568, 2.234, 12.916], [9.171, 1.807, 7.324], [7.974, 6.078, 5.21], [5.561, 3.248, 12.183], [6.774, 4.021, 6.188], [9.333, 6.546, 7.952], [4.983, 2.747, 10.703], [2.059, 8.61, 8.456], [9.786, 8.957, 10.599], [5.366, 3.629, 8.27], [9.228, 6.638, 9.561], [2.837, 3.448, 8.83], [5.145, 7.663, 9.119], [8.251, 4.642, 5.988], [4.283, 5.155, 10.403], [10.301, 6.663, 11.945], [5.557, 6.023, 18.14], [6.03, 10.327, 8.393], [4.247, 4.987, 6.225], [6.324, 10.437, 9.962], [10.263, 1.562, 8.477], [2.525, 8.675, 10.004], [8.074, 7.434, 7.397], [4.642, 2.486, 5.971], [9.298, 1.867, 5.704], [9.106, 3.44, 5.266], [0.163, 0.408, 12.131], [2.879, 0.58, 5.878], [9.464, 10.486, 11.113], [1.311, 6.161, 11.53], [4.71, 0.629, 7.852], [7.489, 8.835, 5.283], [6.206, 8.767, 17.496], [4.408, 0.924, 6.262], [1.966, 7.401, 10.758], [2.611, 0.538, 14.953], [7.22, 0.104, 7.34], [4.047, 2.859, 16.498], [5.75, 8.758, 8.156], [9.016, 5.047, 7.378], [2.831, 7.26, 6.322], [2.241, 10.033, 10.835], [3.617, 9.801, 15.185], [1.318, 0.357, 6.258], [1.547, 7.996, 7.049], [1.54, 3.523, 9.878], [0.591, 3.462, 14.539], [1.176, 5.028, 10.377], [7.268, 7.373, 5.964], [4.265, 6.544, 6.645], [8.125, 0.044, 12.027], [5.257, 3.793, 6.657], [1.049, 0.831, 7.795], [5.415, 5.952, 11.318], [5.643, 7.14, 6.003], [7.098, 10.354, 5.728], [4.275, 3.544, 13.134], [4.159, 8.541, 10.078], [0.276, 7.023, 7.332], [1.631, 10.269, 12.337], [5.05, 7.147, 12.326], [0.28, 2.983, 9.043], [8.124, 0.929, 5.066], [9.282, 7.457, 10.956], [6.277, 0.518, 15.748], [0.402, 1.857, 23.503], [0.402, 7.112, 23.502], [5.655, 3.01, 23.925], [5.664, 4.463, 20.255], [5.074, 8.127, 19.005], [9.156, 8.261, 23.926], [9.153, 9.697, 22.398], [0.773, 1.02, 19.742], [8.13, 0.555, 18.011], [2.147, 8.259, 23.928], [7.402, 7.113, 23.506], [7.402, 0.608, 21.917], [3.901, 0.607, 21.915], [2.152, 4.446, 22.405], [5.652, 8.261, 23.934], [9.152, 5.819, 23.875], [1.962, 4.633, 20.243], [6.15, 1.736, 19.318], [9.051, 4.822, 20.246], [7.987, 1.211, 20.002], [1.903, 8.667, 18.641], [7.45, 0.84, 14.081], [0.041, 2.03, 17.361], [7.406, 3.334, 22.11], [3.902, 5.859, 21.92], [0.405, 5.85, 21.922], [1.682, 7.706, 16.865], [0.404, 3.324, 22.112], [3.902, 7.11, 23.506], [5.649, 0.57, 23.872], [2.151, 9.694, 22.396], [2.546, 1.87, 19.579], [0.402, 8.574, 22.103], [2.155, 5.817, 23.876], [5.654, 4.45, 22.4], [9.373, 8.705, 16.769], [4.228, 0.772, 19.481], [0.518, 10.177, 18.227], [5.652, 9.698, 22.402], [9.156, 4.448, 22.404], [7.242, 5.477, 19.501], [8.889, 5.535, 15.708], [9.032, 9.968, 20.296], [9.881, 0.28, 16.461], [5.492, 9.732, 20.238], [2.15, 3.006, 23.933], [2.007, 9.857, 20.32], [3.902, 3.332, 22.116], [1.154, 0.206, 15.531], [8.972, 10.104, 14.657], [5.576, 8.963, 15.551], [6.814, 7.434, 19.85], [9.151, 0.567, 23.87], [3.903, 8.581, 22.117], [0.402, 0.6, 21.918], [6.183, 9.704, 13.654], [7.004, 7.541, 15.15], [7.401, 5.86, 21.922], [9.63, 2.175, 19.996], [6.675, 1.99, 17.207], [9.152, 3.009, 23.93], [5.65, 5.819, 23.874], [0.262, 7.123, 14.88], [7.402, 1.864, 23.499], [10.268, 6.848, 16.828], [7.401, 8.581, 22.115], [2.151, 0.565, 23.868], [3.901, 1.86, 23.501], [0.288, 5.587, 19.746], [3.272, 7.157, 19.222], [3.725, 9.652, 18.326], [8.031, 7.671, 11.978], [8.87, 7.951, 14.14], [6.207, 9.062, 11.657], [3.804, 4.924, 19.158], [2.075, 5.71, 12.877], [8.295, 8.65, 18.674], [0.365, 5.122, 17.772], [4.354, 7.301, 15.509], [6.658, 5.584, 16.254], [6.29, 4.732, 11.948], [2.451, 0.837, 13.306], [2.439, 7.581, 14.704], [5.52, 3.41, 16.004], [1.854, 2.723, 11.243], [7.524, 3.846, 17.735], [2.18, 3.383, 13.275], [8.378, 1.955, 15.666], [3.132, 2.061, 15.379], [1.68, 8.888, 13.158], [4.532, 1.709, 17.56], [8.385, 6.542, 18.034], [9.799, 3.634, 16.33], [0.203, 7.48, 19.105]]}, "structure_after_r2SCAN": {"cell_angstrom": [10.5, 10.5, 29.0], "elements": "O O O O O O Si O O O O Si O Si O O O O O O Si Si O O O Si O O Si Si O O Si O O O Si Si O O O Si O Si O Si O O O O O Si Si Si O O Si Si O Si O Si O Si O O O Si O O O Si O Hf Hf O O Hf O Hf Hf O O Hf O O Hf O O O O O Hf Hf Hf O O O O O O Hf O Hf O O O Hf O Hf O Hf Hf Hf O O Hf O O O O O O Hf O O O O O O O O Hf O O O Hf Hf O O Hf Hf O O O Gd Ce Ce O Ce O O Gd O O Ce O O O Ce O O O O O Ce O", "tags": "01110010100100101010101110010100001011001011010001100111001001001101110112221122112222222111111122212222122211122111112121111222112112212122211111111111111111111111111", "positions_angstrom": [[5.513, 0.102, 5.379], [9.547, 0.792, 9.707], [3.426, 3.932, 17.026], [6.2, 6.885, 10.104], [1.048, 9.253, 6.143], [4.401, 6.578, 8.267], [4.347, 3.694, 9.539], [0.268, 1.223, 5.338], [6.649, 2.169, 12.867], [9.171, 1.807, 7.324], [7.974, 6.078, 5.21], [5.626, 3.196, 12.16], [6.774, 4.021, 6.188], [9.333, 6.546, 7.952], [4.992, 2.714, 10.695], [2.059, 8.61, 8.456], [9.834, 8.926, 10.585], [5.366, 3.629, 8.27], [9.246, 6.601, 9.552], [2.837, 3.448, 8.83], [5.161, 7.649, 9.112], [8.251, 4.642, 5.988], [4.295, 5.128, 10.397], [10.35, 6.642, 11.928], [5.71, 5.854, 17.999], [6.03, 10.327, 8.393], [4.247, 4.987, 6.225], [6.344, 10.433, 9.958], [10.263, 1.562, 8.477], [2.553, 8.647, 9.987], [8.074, 7.434, 7.397], [4.642, 2.486, 5.971], [9.298, 1.867, 5.704], [9.106, 3.44, 5.266], [0.187, 0.407, 12.1], [2.879, 0.58, 5.878], [9.499, 10.457, 11.082], [1.356, 6.115, 11.489], [4.71, 0.629, 7.852], [7.489, 8.835, 5.283], [6.383, 8.574, 17.345], [4.408, 0.924, 6.262], [2.023, 7.366, 10.75], [2.753, 0.385, 14.817], [7.22, 0.104, 7.34], [4.203, 2.693, 16.363], [5.75, 8.758, 8.156], [9.016, 5.047, 7.378], [2.831, 7.26, 6.322], [2.233, 10.016, 10.773], [3.765, 9.642, 14.988], [1.318, 0.357, 6.258], [1.547, 7.996, 7.049], [1.539, 3.516, 9.863], [0.695, 3.282, 14.574], [1.169, 5.03, 10.31], [7.268, 7.373, 5.964], [4.265, 6.544, 6.645], [8.156, -0.019, 11.987], [5.257, 3.793, 6.657], [1.049, 0.831, 7.795], [5.444, 5.904, 11.295], [5.643, 7.14, 6.003], [7.098, 10.354, 5.728], [4.371, 3.509, 13.146], [4.186, 8.527, 10.08], [0.276, 7.023, 7.332], [1.638, 10.217, 12.279], [5.069, 7.094, 12.314], [0.265, 2.977, 9.053], [8.124, 0.929, 5.066], [9.33, 7.424, 10.926], [6.39, 0.361, 15.672], [0.575, 1.644, 23.288], [0.576, 6.898, 23.287], [5.828, 2.797, 23.71], [5.85, 4.268, 20.066], [5.23, 7.933, 18.827], [9.33, 8.048, 23.711], [9.327, 9.483, 22.183], [0.894, 0.823, 19.514], [8.283, 0.341, 17.839], [2.321, 8.046, 23.713], [7.575, 6.9, 23.292], [7.575, 0.394, 21.702], [4.075, 0.394, 21.7], [2.326, 4.232, 22.19], [5.826, 8.048, 23.719], [9.326, 5.606, 23.66], [2.151, 4.432, 20.047], [6.29, 1.498, 19.171], [9.24, 4.645, 20.048], [8.136, 0.986, 19.822], [2.069, 8.464, 18.472], [7.55, 0.752, 14.014], [0.195, 1.761, 17.318], [7.579, 3.12, 21.895], [4.076, 5.645, 21.705], [0.579, 5.637, 21.707], [1.861, 7.527, 16.694], [0.577, 3.111, 21.898], [4.075, 6.896, 23.291], [5.823, 0.356, 23.657], [2.325, 9.481, 22.182], [2.668, 1.653, 19.386], [0.576, 8.361, 21.888], [2.329, 5.604, 23.661], [5.827, 4.237, 22.186], [9.54, 8.481, 16.546], [4.334, 0.544, 19.33], [0.644, 9.904, 18.054], [5.825, 9.485, 22.188], [9.33, 4.235, 22.189], [7.428, 5.27, 19.335], [9.068, 5.379, 15.587], [9.197, 9.756, 20.09], [10.043, 0.081, 16.345], [5.648, 9.516, 20.042], [2.324, 2.793, 23.718], [2.209, 9.68, 20.104], [4.076, 3.119, 21.901], [1.311, 0.038, 15.422], [9.077, 10.015, 14.552], [5.706, 8.816, 15.439], [6.984, 7.243, 19.652], [9.325, 0.354, 23.655], [4.077, 8.368, 21.902], [0.575, 0.387, 21.704], [6.271, 9.627, 13.581], [7.145, 7.439, 15.003], [7.575, 5.646, 21.707], [9.76, 1.965, 19.843], [6.796, 1.81, 17.108], [9.326, 2.796, 23.715], [5.824, 5.606, 23.66], [0.462, 6.9, 14.74], [7.576, 1.65, 23.284], [10.451, 6.643, 16.675], [7.575, 8.368, 21.901], [2.324, 0.351, 23.654], [4.075, 1.646, 23.286], [0.479, 5.395, 19.584], [3.425, 6.969, 19.061], [3.894, 9.438, 18.122], [8.053, 7.62, 11.904], [9.064, 7.828, 14.047], [6.269, 9.013, 11.614], [3.987, 4.751, 18.988], [2.137, 5.607, 12.8], [8.451, 8.442, 18.489], [0.544, 4.929, 17.624], [4.508, 7.172, 15.419], [6.82, 5.461, 16.078], [6.349, 4.685, 11.89], [2.549, 0.749, 13.194], [2.58, 7.428, 14.552], [5.692, 3.218, 15.892], [1.86, 2.732, 11.229], [7.672, 3.665, 17.659], [2.26, 3.286, 13.275], [8.466, 1.836, 15.563], [3.293, 1.882, 15.262], [1.66, 8.834, 13.092], [4.655, 1.57, 17.46], [8.558, 6.331, 17.869], [9.883, 3.437, 16.332], [0.374, 7.269, 18.915]]}, "run_times": ["melt and quench of 2 cells with the learned potential PET-MAD, 64 runs (167 atoms): 2,707 to 6,148 s each on 4 vCPUs (AMD EPYC, Intel Xeon).", "r²SCAN relaxation in VASP, 127 runs (167 atoms): 1,610 to 22,745 s each on 16 vCPUs (AMD EPYC, Intel Xeon).", "HSE06 single point in VASP, 4 runs (167 atoms): 1,684 to 2,945 s each on 16 vCPUs (AMD EPYC, Intel Xeon).", "r²SCAN relaxation in VASP, with no result as it passed its time limit: 24,004 s on 16 vCPUs (Intel Xeon)."]}